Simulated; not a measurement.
{"formula": "NbW2Fe9", "space_group": "R-3m", "property": "plasma frequency and Fermi velocity", "method": {"name": "r²SCAN", "program": "The DFT code and BoltzTraP2 26.3.1", "known_error": "In our tests on 28 metals, its plasma frequencies missed the measured ones by 13% in the median and were mostly too high, most of all in the magnets Fe and FeSn, at 1.7 and 2.6 times the measured."}, "notes": ["BoltzTraP2 interpolated the bands from 1030 irreducible k-points. The sums over the Fermi surface are at 300 K, without spin–orbit coupling. The plasma frequency is Drude's, unscreened. All electrons are taken to have one mean free path λ, which isn't calculated. Correlations that make electrons heavier are left out.", "These are the figures of the magnetic order that is given, and can change much with that order.", "The remaining notes are on the crystal's structure and ground state.", "r²SCAN puts the magnetic metals Cr, Fe and Co too low in energy beside many of their compounds, so one that has been made can seem unstable, most of all where that element is among its competing phases.", "r²SCAN can give a metal moments that are too large, or that the real one lacks, and can choose the wrong order."], "structure": {"cell": {"a": 4.772, "c": 23.635}, "sites": [["Nb", "3a", 0, 0, 0], ["W", "6c", 0, 0, 0.1473], ["Fe", "3b", 0, 0, 0.5], ["Fe", "6c", 0, 0, 0.3329], ["Fe", "18h", 0.1653, 0.8347, 0.2481]], "relaxed_in": "r²SCAN", "starting_structure": "a calculated one from the Alexandria database"}, "values": {"plasma_frequency_eV": 2.82, "rms_fermi_velocity_1e5_m_per_s": 2.06, "resistivity_times_mean_free_path_1e-16_ohm_m2": 14.7, "lowest_plasma_frequency_eV": 2.76, "highest_plasma_frequency_eV": 2.85, "resistivity_times_mean_free_path_along_best_axis_1e-16_ohm_m2": 14.6, "resistivity_times_mean_free_path_along_worst_axis_1e-16_ohm_m2": 15.1, "spin_polarisation_of_current_percent": 29}, "ground_state": {"method": "r²SCAN", "program": "dft", "energy_above_hull_meV_per_atom": 191, "magnetic_order": "ferrimagnetic"}, "notes_on_the_results": {"notes": ["The plasma frequency is 2.85 eV in the ab plane and 2.76 along c, with a root mean square of 2.82.", "The resistivity times λ is 14.6 × 10⁻¹⁶ Ω m² in the ab plane and 15.1 along c, with a harmonic mean of 14.7.", "The mean plasma frequency is 2.26 eV for the majority spin and 1.68 eV for the minority spin, which add in squares. In these sums the two spins have 0.49 and 0.44 states per eV and atom, with root-mean-square velocities of 2.28 and 1.79 × 10⁵ m/s. With one relaxation time, the current's spin polarisation is 29%, in favour of the majority spin."]}, "run_times": {"this_property": ["r²SCAN single point with band energies, 10 runs (12 atoms, 784 k-points, spin-polarised): from 37 s (bands at 344 k-points) to 96 s (bands at 320 k-points) on 16 vCPUs (Intel Xeon), summing to 9.7 min.", "BoltzTraP2, band interpolation and Boltzmann transport, 4 runs (12 atoms): from 6 s (19 bands, 144 irreducible k-points) to 12 s (20 bands, 1,030 irreducible k-points) on 4 vCPUs (Intel Xeon), summing to 32 s.", "Together these used 2.6 vCPU-hours."]}}